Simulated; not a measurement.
{"formula": "C7H8O3S", "space_group": "P2_12_12_1", "property": "Bader charges", "method": {"name": "r²SCAN+rVV10, with Bader's analysis of the density", "program": "our DFT code", "known_error": "In our tests on over 100 crystals, our DFT code's and VASP's mean charges of an element differed by 0.01 e in the median, and by about 0.3 e at most, in perchlorates, where our DFT code's match a calculation with all the electrons."}, "notes": ["Sites are numbered by element in the order of the structure's list, and are given only where an element's atoms differ by 0.05 e or more.", "A Bader charge is not an oxidation state: in a salt it's usually smaller, and in an alloy it also counts how the atoms share the space.", "Our own script averages the atoms' charges, and gives any maximum of the density on a bond between two like atoms of a non-metal or metalloid to those atoms.", "The remaining notes are on the crystal's structure and ground state.", "In a crystal of molecules, the gap in r²SCAN+rVV10 was typically 35 to 45% narrower than by G₀W₀ in our tests."], "structure": {"cell": {"a": 4.835, "b": 7.808, "c": 18.507}, "sites": [["C", "4a", -0.0024, 0.1092, 0.0801], ["C", "4a", 0.0213, 0.0532, 0.3656], ["C", "4a", 0.0559, 0.3871, 0.1207], ["C", "4a", 0.1467, 0.5516, 0.716], ["C", "4a", 0.1998, 0.9171, 0.596], ["C", "4a", 0.228, 0.672, 0.6666], ["C", "4a", 0.2391, 0.1533, 0.4027], ["H", "4a", -0.0159, 0.5595, 0.7556], ["H", "4a", 0.0605, 0.5439, 0.4696], ["H", "4a", 0.0734, 0.8683, 0.5516], ["H", "4a", 0.1293, 0.5624, 0.375], ["H", "4a", 0.0776, 0.9273, 0.9106], ["H", "4a", 0.1575, 0.0529, 0.6042], ["H", "4a", 0.2004, 0.7377, 0.8688], ["H", "4a", 0.1889, 0.7509, 0.9984], ["O", "4a", 0.0627, 0.7879, 0.431], ["O", "4a", 0.1217, 0.8326, 0.6622], ["O", "4a", 0.1448, 0.2125, 0.472], ["S", "4a", 0.1673, 0.6333, 0.2057]], "relaxed_in": "r²SCAN+rVV10", "starting_structure": "a measured one from the Crystallography Open Database"}, "values": {"mean_charges_e": {"C": 0.3, "H": 0.14, "O": -1.16, "S": 0.27}, "charges_of_unlike_sites_e": {"C1": 0.46, "C2": -0.18, "C3": 0.55, "C4": -0.24, "C5": 0.45, "C6": 0.56, "C7": 0.52, "H1": 0.13, "H2": 0.07, "H3": 0.08, "H4": 0.05, "H5": 0.05, "H6": 0.05, "H7": 0.02, "H8": 0.63}, "mean_basin_volumes_Å3": {"C": 8.7, "H": 5.6, "O": 14.5, "S": 25.1}}, "ground_state": {"method": "r²SCAN+rVV10", "program": "our DFT code", "energy_above_hull_meV_per_atom": 272, "magnetic_order": "none"}, "run_times": {"this_property": ["Our DFT code, r²SCAN+rVV10 single point with Bader charges (76 atoms, 56 k-points): 36 s on 16 vCPUs (AMD EPYC)."]}}